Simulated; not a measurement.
{"formula": "C2H8Co2O8P2", "space_group": "P2_1/c", "property": "magnetic ground state among collinear orders", "method": {"name": "r²SCAN+rVV10", "program": "dft", "known_error": "On insulators without a U in our tests, it told rightly whether a magnet has a net moment or is an antiferromagnet in 124 of 135, missed measured ordered moments by 0.4 μB on average, and gave an order to 9 of 22 that really have none. Its competing phases and elements may have used one too. Put on one zero, their energies agreed within 0.13 meV per atom in nine of ten, but about one magnetic run in fifty ended in another state."}, "notes": ["The moments are spins alone, and a site's is that within a sphere whose radius is about 0.4 of its atom's shortest bond.", "Without a U, the gap in r²SCAN+rVV10 of a compound with moments on an open d shell can be several times too narrow."], "caution": "Some of these results are doubtful; see the notes after them.", "structure": {"cell": {"a": 5.633, "b": 4.733, "c": 15.357, "beta": 101.92}, "sites": [["Co", "4e", 0.2417, 0.1046, 0.2337], ["H", "4e", 0.0474, 0.5324, 0.1391], ["H", "4e", 0.233, 0.5532, 0.5054], ["H", "4e", 0.3234, 0.5343, 0.1392], ["H", "4e", 0.3515, 0.2759, 0.9818], ["C", "4e", 0.3734, 0.0475, 0.9762], ["P", "4e", 0.3108, 0.5356, 0.3597], ["O", "4e", 0.0682, 0.1125, 0.8166], ["O", "4e", 0.1829, 0.09, 0.6337], ["O", "4e", 0.3059, 0.6481, 0.8469], ["O", "4e", 0.4943, 0.6138, 0.6829]], "relaxed_in": "r²SCAN+rVV10", "starting_structure": "a measured one from the Crystallography Open Database"}, "values": {"magnetic_order": "antiferromagnetic", "kind_of_order_is_decided_in_this_method": true, "net_moment_μB_per_formula_unit": 0.0, "site_moments_μB": {"Co": [2.57, -2.57]}, "list_of_orders": [{"order": "the ground state's order (spins opposed in all of the Co–Co pairs at 3.71 Å, none at 4.73 Å and none at 7.20 Å)", "energy_meV_per_magnetic_atom": -7.7}, {"order": "spins opposed in all of the Co–Co pairs at 3.71 Å, none at 4.73 Å and all at 7.20 Å", "energy_meV_per_magnetic_atom": -7.7}, {"order": "spins opposed in half of the Co–Co pairs at 3.71 Å, none at 4.73 Å and none at 7.20 Å", "energy_meV_per_magnetic_atom": -7.2}, {"order": "spins opposed in half of the Co–Co pairs at 3.71 Å, none at 4.73 Å and all at 7.20 Å", "energy_meV_per_magnetic_atom": -7.1}, {"order": "parallel spins", "energy_meV_per_magnetic_atom": 0}]}, "ground_state": {"method": "r²SCAN+rVV10", "program": "dft", "energy_above_hull_meV_per_atom": 43}, "notes_on_the_results": {"notes": ["By their coarse meshes of k-points, the list's energies can be several meV off.", "Spins are opposed in all of the Co–Co pairs at 3.71 Å and in none at 4.73 Å. The spins form alternating (1 0 −1) layers, 2.8 Å apart.", "This is the lowest state found from 14 collinear starts. The list's distances and energies, per Co, are from rougher runs with fewer k-points, on the structure relaxed from parallel spins. With the full k-points, and relaxed only where that promised a gain, this state lies 7.7 meV per Co below parallel spins. Relaxing this order promised next to no gain, so its structure is the one to which the parallel start relaxed. The list leaves out further states, from −6.7 up."]}}